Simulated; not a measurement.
{"series": "One layer on GaSe-type GaInSe₂ (Se–Ga–In–Se from the bottom), parallel, on a common lattice", "what_changes": "the upper layer", "about": "These values are gathered from the members' own records, and the series may have further members that aren't given here. A pair of members is compared in the methods that have both. The methods disagree on it if two put it in opposite orders, each by more than any stated margin, and it's otherwise too close to tell if one is within that margin. Signs are counted likewise. A percentage is null where the mean size is within the margin. Agreement between methods doesn't show that they're right.", "quantities": [{"quantity": "the size of the change in the potential's step between the two hollow stackings, in mV", "methods_and_checks": ["Plane-wave PAW DFT in VASP, for free-standing layers with static nuclei, each in its method's own structure. Any values in HSE06 or the RPA are instead single points on the r²SCAN+rVV10 structures. Each layer's type of structure is assumed, and it may never have been made in that form. r²SCAN+rVV10's steps are 10% off measured ones in bilayers and 20% in thicker stacks, for BN and dichalcogenides. It puts MoS₂'s above those of WS₂, MoSe₂ and WSe₂, where the one study of all four puts it lowest. Barriers, binding energies and gaps weren't checked against measurements, and the one wall's width that was is 51% too large. "], "members": [{"member": "GaSe-type GaInSe₂ (Se–Ga–In–Se from the bottom)", "r²SCAN+rVV10": 21.6, "LDA": 47.1, "HSE06-D3(BJ)": 18.1}, {"member": "GaSe-type GaInSe₂ (Se–In–Ga–Se from the bottom)", "r²SCAN+rVV10": 10.9, "LDA": 32.6, "HSE06-D3(BJ)": 10.8}], "agreement": {"margin": 1.0, "all methods": {"on_each_member's_sign": {"agree": 2, "disagree": 0}, "on_each_pair's_order": {"agree": 1, "disagree": 0}}, "LDA against r²SCAN+rVV10": {"on_each_member's_sign": {"agree": 2, "disagree": 0}, "on_each_pair's_order": {"agree": 1, "disagree": 0}, "mean_difference": 23.6, "mean_absolute_difference_as_percent_of_the_mean_size": 145.2, "mean_absolute_difference_in_changes_between_members_as_percent_of_their_mean_size": 35.5}, "HSE06-D3(BJ) against r²SCAN+rVV10": {"on_each_member's_sign": {"agree": 2, "disagree": 0}, "on_each_pair's_order": {"agree": 1, "disagree": 0}, "mean_difference": -1.8, "mean_absolute_difference_as_percent_of_the_mean_size": 11.1, "mean_absolute_difference_in_changes_between_members_as_percent_of_their_mean_size": 31.8}}}, {"quantity": "the barrier to sliding out of the lower hollow, in meV per cell"}, {"quantity": "the binding energy, in meV/Å²"}, {"quantity": "the spacing in the lower hollow, in Å", "methods_and_checks": ["Plane-wave PAW DFT in VASP, for free-standing layers with static nuclei, each in its method's own structure. Any values in HSE06 or the RPA are instead single points on the r²SCAN+rVV10 structures. Each layer's type of structure is assumed, and it may never have been made in that form. r²SCAN+rVV10's steps are 10% off measured ones in bilayers and 20% in thicker stacks, for BN and dichalcogenides. It puts MoS₂'s above those of WS₂, MoSe₂ and WSe₂, where the one study of all four puts it lowest. Barriers, binding energies and gaps weren't checked against measurements, and the one wall's width that was is 51% too large. "], "members": [{"member": "GaSe-type GaInSe₂ (Se–Ga–In–Se from the bottom)", "r²SCAN+rVV10": 3.202, "LDA": 2.963}, {"member": "GaSe-type GaInSe₂ (Se–In–Ga–Se from the bottom)", "r²SCAN+rVV10": 3.196, "LDA": 2.953}], "agreement": {"margin": 0.005, "all methods": {"on_each_member's_sign": {"agree": 2, "disagree": 0}, "on_each_pair's_order": {"agree": 1, "disagree": 0}}, "LDA against r²SCAN+rVV10": {"on_each_member's_sign": {"agree": 2, "disagree": 0}, "on_each_pair's_order": {"agree": 1, "disagree": 0}, "mean_difference": -0.241, "mean_absolute_difference_as_percent_of_the_mean_size": 7.5, "mean_absolute_difference_in_changes_between_members_as_percent_of_their_mean_size": 66.7}}}, {"quantity": "the gap in the hollow that is lower in r²SCAN+rVV10, in eV", "methods_and_checks": ["Plane-wave PAW DFT in VASP, for free-standing layers with static nuclei, each in its method's own structure. Any values in HSE06 or the RPA are instead single points on the r²SCAN+rVV10 structures. Each layer's type of structure is assumed, and it may never have been made in that form. r²SCAN+rVV10's steps are 10% off measured ones in bilayers and 20% in thicker stacks, for BN and dichalcogenides. It puts MoS₂'s above those of WS₂, MoSe₂ and WSe₂, where the one study of all four puts it lowest. Barriers, binding energies and gaps weren't checked against measurements, and the one wall's width that was is 51% too large. "], "members": [{"member": "GaSe-type GaInSe₂ (Se–Ga–In–Se from the bottom)", "r²SCAN+rVV10": 1.472, "LDA": 1.039, "HSE06": 1.853}, {"member": "GaSe-type GaInSe₂ (Se–In–Ga–Se from the bottom)", "r²SCAN+rVV10": 1.548, "LDA": 1.078, "HSE06": 1.929}], "agreement": {"margin": 0.02, "all methods": {"on_each_member's_sign": {"agree": 2, "disagree": 0}, "on_each_pair's_order": {"agree": 1, "disagree": 0}}, "LDA against r²SCAN+rVV10": {"on_each_member's_sign": {"agree": 2, "disagree": 0}, "on_each_pair's_order": {"agree": 1, "disagree": 0}, "mean_difference": -0.452, "mean_absolute_difference_as_percent_of_the_mean_size": 29.9, "mean_absolute_difference_in_changes_between_members_as_percent_of_their_mean_size": 48.7}, "HSE06 against r²SCAN+rVV10": {"on_each_member's_sign": {"agree": 2, "disagree": 0}, "on_each_pair's_order": {"agree": 1, "disagree": 0}, "mean_difference": 0.381, "mean_absolute_difference_as_percent_of_the_mean_size": 25.2, "mean_absolute_difference_in_changes_between_members_as_percent_of_their_mean_size": 0.0}}}]}